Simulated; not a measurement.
{"formula": "K5TcO4F2", "space_group": "Amm2", "property": "refractive index and optical absorption", "method": {"name": "r²SCAN by independent particles, moved to HSE06's gap, without excitons, local fields, phonons or spin–orbit coupling", "program": "dft", "known_error": "We have no test on magnets, and in our tests on 54 other crystals with direct gaps over 1.2 eV, it missed the refractive index measured below the gap by 3% on average."}, "notes": ["In a magnet one shift for all transitions is crude, and those within an ion's own shell, which colour many such crystals, are missing.", "The onsets share the error of HSE06's gap. In our one test on a magnet of a 4d or 5d metal HSE06's gap was about 2 eV wider than the measured one, and in 44 magnetic insulators of 3d metals it missed by 0.7 eV on average.", "The remaining notes are on the crystal's structure and ground state.", "r²SCAN can choose the wrong magnetic order, or give one to a crystal that really has none."], "caution": "Some of these results are doubtful; see the notes after them.", "structure": {"cell": {"a": 7.675, "b": 9.726, "c": 6.283}, "sites": [["K", "2a", 0, 0, 0], ["K", "8f", 0.2589, 0.1879, 0.4878], ["Tc", "2b", 0.5, 0, -0.005], ["O", "4c", 0.3071, 0, 0.1664], ["O", "4e", 0.5, 0.1481, 0.8133], ["F", "4d", 0, 0.2119, 0.7507]], "relaxed_in": "r²SCAN", "starting_structure": "a calculated one from the Alexandria database"}, "values": {"refractive_index_at_long_wavelengths": 1.62, "electronic_permittivity": 2.64, "refractive_index_at_589_nm": 1.66, "refractive_index_at_589_nm_by_polarisation": {"along a": 1.65, "along b": 1.65, "along c": 1.69}, "birefringence_at_long_wavelengths": 0.028, "birefringence_at_589_nm": 0.04, "abbe_number": null, "onset_of_direct_absorption_at_1_per_μm_eV": 2.85, "onset_above_band_gap_eV": 0.21, "onset_of_direct_absorption_at_10_per_μm_eV": 5.97, "direct_absorption_at_589_nm_per_μm": 0, "efficiency_of_an_ideal_solar_cell_0.5_μm_thick_by_direct_absorption_percent": 5.9}, "ground_state": {"method": "r²SCAN", "program": "dft", "energy_above_hull_meV_per_atom": 5, "magnetic_order": "antiferromagnetic"}, "notes_on_the_results": {"notes": ["Every transition is moved up by 1.21 eV, which makes the least direct gap 2.69 eV, as in HSE06. The band gap in HSE06 is 2.65 eV, and without phonons nothing is absorbed between the two.", "The transition across r²SCAN's least direct gap is forbidden or nearly so: its Kane energy 2|p|²/m is under 0.01 eV. No transition at that point up to 3.0 eV higher has a mean Kane energy of 1 eV.", "Some polarisation reaches 1 per μm at 2.79 eV, and at 3.15 eV all of them do, a spread of 0.36 eV. By axis, it is first reached at 3.15 eV along a, 3.01 eV along b and 2.79 eV along c.", "Up to 10 eV, the mean ε₂, smoothed by 0.1 eV, has peaks of 0.47 at 3.5 eV, 2.6 at 6.2 eV, 2.9 at 6.9 eV and 2.6 at 8.3 eV.", "The mean index rises by 0.0404 from 656 to 486 nm, for an Abbe number of 16.4, which doesn't count, since the crystal absorbs at or near those wavelengths.", "Sunlight (AM1.5G) offers 4.5 mA/cm² above the band gap of 2.65 eV, of which a film 500 nm thick on a mirror, with no reflection at its front, absorbs 2.7. With only the radiative loss of a perfect absorber with that gap, a film's efficiency would be 5.9%.", "The order of its spins splits polarisations that the given structure makes alike, so the spread of the onsets is unsure, and the birefringence may owe something to that order.", "The remaining notes are on the crystal's structure and ground state.", "Without a U, the gap in r²SCAN of a compound with moments on an open d shell can be several times too narrow."]}, "run_times": {"this_property": ["HSE06 single point with band energies (24 atoms, 16 k-points, bands at 4 k-points, spin-polarised): 29 s on 16 vCPUs (AMD EPYC).", "r²SCAN single point with independent-particle optics (24 atoms, 96 k-points, 24-point k-mesh for the optics, 199 bands, k·p interpolation between the k-points, spin-polarised): 1.9 min on 16 vCPUs (Intel Xeon).", "r²SCAN single point with independent-particle optics (24 atoms, 96 k-points, 1 k-point for the optics, 44 empty bands, spin-polarised): 2.2 min on 16 vCPUs (Intel Xeon).", "Together these used 73 vCPU-minutes."]}}